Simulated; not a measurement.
{"formula": "BaGeSiS4", "space_group": "P2_1/m", "property": "point defect", "of": {"defect": "As on Ge's site"}, "method": {"name": "r²SCAN+rVV10 supercell at one k-point, searched from several starting structures in PBEsol, corrected for its size, and set against HSE06's band edges", "program": "VASP 6.6.1, with our DFT code for the band edges and the permittivity, and pydefect 0.10.1 for the correction", "known_error": "Twenty donors' levels were 0.15 eV from measured ones on average, but the seven deeper than 0.1 eV were 0.4 off and the worst 1.4; formation energies were 0.5 eV off for Schottky and Frenkel pairs, nearly all in halides, and a like calculation of neutral oxygen vacancies was 0.8 eV off."}, "notes": ["The remaining notes are on the crystal's structure and ground state.", "The gap in r²SCAN+rVV10 is typically 20 to 30% too narrow, by our tests."], "caution": "Some of these results are doubtful; see the notes after them.", "values": {"host_band_gap_eV": 3.4, "stable_charges": [1, -1], "further_charges_may_be_stable": true, "transition_levels": [{"charges": "+1/-1", "above_valence_band_eV": 1.95, "below_conduction_band_eV": 1.45}], "formation_energy_with_fermi_level_at_valence_band_top_eV": {"+1": -0.36, "0": 1.62, "-1": 3.54}, "formation_energy_with_fermi_level_in_mid_gap_eV": 1.34, "growth_for_these_energies": {"favours_the_defect": "most", "chemical_potentials_from_elements_at_0_K_eV": {"As": -0.14, "Ge": 0.0}, "in_equilibrium_with": ["the phases into which the crystal would decompose, in its place", "solid BaGe₂S₅ from the Materials Project", "solid BaSi₂S₅ (structure by analogy)", "solid Ba₂SiS₄ (structure by analogy)", "solid GeAsS (structure by analogy)"]}, "capture_of_a_carrier": {"charge_before": -1, "captures": "hole", "zero_phonon_line_eV": 1.93, "relaxation_energy_eV": 0.64, "mean_phonon_energy_meV": 23, "huang_rhys_factor": null, "classical_barrier_to_nonradiative_capture_eV": 0.64, "emission_peak_if_radiative_eV": 1.29, "emission_width_at_300_K_eV": 0.44}}, "structure": {"cell": {"a": 7.4, "b": 6.544, "c": 7.726, "beta": 108.05}, "sites": [["Ba", "2e", 0.0119, 0.25, 0.2468], ["Ge", "2e", 0.4877, 0.25, 0.2361], ["Si", "2e", 0.3089, 0.25, 0.7722], ["S", "2e", 0.0718, 0.25, 0.8645], ["S", "2e", 0.585, 0.25, 0.9694], ["S", "4f", 0.2857, 0.5049, 0.5933]], "relaxed_in": "r²SCAN+rVV10", "starting_structure": "a calculated one from the Alexandria database"}, "ground_state": {"method": "r²SCAN+rVV10", "program": "our DFT code", "energy_above_hull_meV_per_atom": 30, "magnetic_order": "none"}, "notes_on_the_results": {"notes": ["Charges from +1 to −1 were calculated, in a supercell of 56 atoms whose images lie 11.0 Å apart. There, at one k-point, VASP relaxed nine defect structures with PBEsol, and then, with r²SCAN+rVV10, the best at each charge that the defect held. A relaxation stops, often at its first step in the second functional, once it is predicted to gain under 4 meV more in the first or 8 meV in the second, and that gain is counted. One that runs out of steps may have up to 50 meV left. The size correction (after Kumagai and Oba) uses a static permittivity of 7.6 to 13.4 by axis.", "Aligned by the mean electrostatic potential, HSE06's valence-band top lies 0.39 eV below r²SCAN+rVV10's, and its conduction-band bottom 0.25 eV above r²SCAN+rVV10's, whose gap is 2.76 eV with the supercell's settings. Unless it is said below, a deep level stays put while those edges move, so its depth changes by that edge's shift.", "The level (+1/−1) takes more than one electron at once, but there the charge 0 lies 0.02 eV higher, so near that a negative U isn't shown.", "At a charge of +1, it has 3 S at 2.28 Å, where Ge had 3 S at 2.39 Å. At a charge of −1, it has 2 S at 2.31 Å, where Ge had 3 S at 2.39 Å, and one S atom has moved 1.1 Å away from the defect's site.", "These energies put the crystal 30 meV per atom above its competing phases, so the chemical potentials are those at which those phases coexist.", "At a charge of −1 the defect can capture a hole from the valence-band top, which frees 1.93 eV. The atoms then move, by 12.8 amu^½ Å in mass-weighted distance, and give 0.64 eV to phonons, so the emission peaks at 1.29 eV. Of that relaxation, 0.17 eV is the correction for the cell's size, mostly for the ions' polarisation beyond it. The motion and its forces are only those within the cell. By the forces that set off that motion, the phonons' mean energy is 23 meV, and so the Huang–Rhys factor is 28. That makes the band 0.28 eV wide at half its height in the cold, and 0.44 eV at 300 K. The two states' parabolas cross 0.64 eV up, which is the classical barrier to capture without light. Any error in HSE06's gap passes into these energies. This capture is at the level (0/−1), 1.93 eV above the valence-band top and 1.47 eV below the conduction-band bottom. That isn't among the levels above, since the state at a charge of 0 misses being stable by 0.02 eV where it comes nearest. In that state, with one unpaired electron and 67% of the atoms' spin on one As, it has 2 S at 2.26 Å, where Ge had 3 S at 2.39 Å, and lies 0.4 Å off the site. Stiff modes rule the phonons' mean energy, and far softer ones the atoms' motion, so that Huang–Rhys factor can't be trusted. The hole is taken from its band's edge, though by this method it first traps itself in this crystal, by 0.30 eV, which would lower the zero-phonon line by as much. In our tests in GaN, this method's emission peaks were 0.15 to 0.9 eV too low.", "With the Fermi level less than 0.36 eV above the valence-band top its energy is below zero, so it would form until it had pushed the Fermi level back.", "Only the nearest neighbours are listed, so longer bonds may be left out. HSE06 often makes so wide a gap too narrow, by a few tenths of an eV or, in the widest, by over 2 eV, so levels may lie further from one edge or both than is given, and one just inside the true gap may be missed. The edges' error also passes into the formation energies of charged states, and of those with a shallow or localised carrier."]}, "run_times": {"this_property": ["Our DFT code, r²SCAN single point (14 atoms, 24 k-points): 8 s on 4 vCPUs (Intel Xeon).", "Our DFT code, r²SCAN single point (14 atoms, 120 k-points): 7 s on 16 vCPUs (Intel Xeon).", "Our DFT code, r²SCAN single point with band energies, 2 runs (14 atoms, 24 k-points): 7 s (bands at 40 k-points) and 20 s (bands at 85 k-points) on 16 vCPUs (Intel Xeon).", "Our DFT code, r²SCAN single point with band energies, 3 runs (14 atoms): from 15 s (24 k-points, bands at 20 k-points) to 22 s (24 k-points, bands at 36 k-points) on 4 vCPUs (Intel Xeon), summing to 54 s.", "Our DFT code, HSE06 single point with band energies (14 atoms, 24 k-points, bands at 4 k-points): 6.1 min on 16 vCPUs (Intel Xeon).", "Our DFT code, r²SCAN DFPT Γ-point phonons, permittivity and Born charges with their ground state (14 atoms, 40 k-points, 144-point k-mesh for the field's response in a reduced basis): 6.1 min on 16 vCPUs (Intel Xeon).", "pydefect, finite-size charge corrections, 9 runs: 2 to 3 s each on 4 vCPUs (Intel Xeon), summing to 19 s.", "Its runs, timed or not, include those on the perfect crystal, and any on an element, but not those behind its hull of competing phases."]}}